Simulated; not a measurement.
{"formula": "BaZn2Si2", "space_group": "I4/mmm", "property": "Seebeck coefficient against doping and temperature", "of": {"carriers": "electrons"}, "method": {"name": "Boltzmann equation at a constant relaxation time, on HSE06's bands with spin–orbit coupling, as our own script fitted them to its levels and r²SCAN's", "program": "The DFT code and BoltzTraP2 26.3.1", "known_error": "In our tests on five undoped semimetals at 300 K, it had the wrong sign in two, and missed the measured coefficients by 8 to 79 μV/K, while it gave another, Fe₂VAl, a false gap of about 1 eV. In later tests with the DFT code on ScAs and WSi₂, whose bands overlap by over 1 eV, it had the right signs, and missed their small coefficients by up to 7 μV/K. Our only test on a doped crystal whose bands overlap by over 0.1 eV in r²SCAN was Cu₃SbSe₄, which is really a semiconductor, and there it missed measured coefficients by up to 370 μV/K."}, "notes": ["Each mass is that of one parabolic band with as many electrons and the same conductivity or Seebeck coefficient. Those are of the electrons alone, and count the undoped crystal's own among them.", "The values without an axis are for grains of all orientations side by side.", "While one sign of carrier conducts, the coefficient depends on how the relaxation time changes with energy, and not on its length. The second set of values has scattering in proportion to the density of states, which in doped crystals missed measurements by more, nearly always falling short, and sometimes had the wrong sign. Among undoped semimetals it had the measured sign in CoSi, NbP, NbAs, TaAs and ScAs, but on r²SCAN's bands not in Fe₂VAl.", "Doping only moves the Fermi level in the static crystal's bands, which is crude at 10²¹ per cm³. Phonon drag and polarons are left out, and whether the crystal can be so doped or so heated isn't calculated."], "caution": "Some of these results are doubtful; see the notes after them.", "structure": {"cell": {"a": 4.492, "c": 10.128}, "sites": [["Ba", "2a", 0, 0, 0], ["Zn", "4d", 0, 0.5, 0.25], ["Si", "4e", 0, 0, 0.3794]], "relaxed_in": "r²SCAN", "starting_structure": "a calculated one from the Materials Project"}, "values": {"seebeck_coefficient_microvolt_per_K": null}, "ground_state": {"method": "r²SCAN", "program": "dft", "energy_above_hull_meV_per_atom": 0, "magnetic_order": "none"}, "notes_on_the_results": {"notes": ["The fit to HSE06's levels misses by more than our check allows. The interpolation misses further points by about 16 meV, which is more than our check allows. So the figures are only a guide, and aren't counted as this crystal's values.", "The bands are r²SCAN's, corrected by a fit to HSE06's own levels at 100 k-points. Near the edges the fit misses a point that is left out of it by about 33 meV, on average.", "The bands have an overlap of 1.48 eV, against an overlap of 1.45 eV in r²SCAN with spin–orbit coupling. A narrow gap or an overlap can change much with the method, and these results with it.", "Within 0.3 eV of their bottom, the conduction bands have minima at a point near k = (0, 0, 0.13) (2 valleys) and at Γ (one valley, 0.18 eV higher). Here k is in the reciprocal axes of the conventional cell. Near the conduction band's bottom the fit misses one of HSE06's own levels by 51 meV, so a valley there may be only the fit's, and the electrons' masses and coefficients may be well off. Valleys with a barrier of under 15 meV between them count as one.", "BoltzTraP2 interpolated the bands from 740 k-points that symmetry leaves distinct, and misses further points in and around the overlap by about 16 meV.", "If the real crystal has a gap, even HSE06 may leave it too narrow or closed, since the structure was relaxed without one, which can move the bonds that set it.", "The undoped crystal's own electrons and holes change the coefficient by 10 μV/K or more up to 10²¹ per cm³ at 300 K, up to 10²¹ at 600 K and up to 10²¹ at 900 K, and the second set's often at heavier doping and lower temperature too. Those values, of which some even have their sign reversed, hang on the overlap, and on giving electrons and holes the same relaxation time.", "The undoped values hang on the overlap, and the coefficient above all on the assumption that electrons and holes have the same relaxation time. At 300, 600 and 900 K the two sets disagree even in its sign, so the bands alone don't settle it.", "The highest power factor is sought among the dopings of 10¹⁷ to 10²¹ per cm³ that give the coefficient the carriers' own sign, and leave the Fermi level within 0.5 eV of the overlap. At 300, 600 and 900 K it is still rising at one of those limits. At 300, 600 and 900 K its coefficient is under 100 μV/K in size, so the carriers' own conduction of heat would leave a poor thermoelectric.", "The remaining notes are on the crystal's structure and ground state.", "Learned potentials relaxed some other structures of this formula and put them higher, and DFT didn't calculate them, so one may still be lower."]}, "run_times": {"this_property": ["r²SCAN+SOC single point with band energies, 7 runs (5 atoms, 512 k-points): from 8 s (bands at 47 k-points) to 22 s (bands at 262 k-points) on 16 vCPUs (AMD EPYC), summing to 96 s.", "Gaussian-process model of a hybrid's correction to the bands, 5 runs: 1 to 2 s each on 4 vCPUs (AMD EPYC), summing to 9 s.", "HSE06+SOC single point with band energies, 4 runs (5 atoms, 75 k-points, light settings): from 4.4 min (bands at 20 k-points) to 7.3 min (bands at 28 k-points) on 16 vCPUs (AMD EPYC), summing to 22 min.", "BoltzTraP2, band interpolation and Boltzmann transport (5 atoms, 7 bands, 740 irreducible k-points): 32 s on 4 vCPUs (AMD EPYC).", "BoltzTraP2, band interpolation and search for valleys (5 atoms, 7 bands, 740 irreducible k-points): 31 s on 4 vCPUs (AMD EPYC).", "Together these used 6.4 vCPU-hours."]}}